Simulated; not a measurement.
{"formula": "LaNiZn", "space_group": "P-62m", "property": "phonon-limited electrical resistivity", "method": {"name": "Harmonic phonons and their coupling to the electrons by linear response in r²SCAN, without spin–orbit coupling, and then the Boltzmann equation, whose result our own script scales to the converged plasma energy", "program": "dft", "known_error": "In our tests it gave 0.35 to 1.6 times the measured resistivities of 37 compounds, and typically 0.85 times."}, "notes": ["The mesh of phonons stands for a supercell 12 Å wide. The electrons' smearing of 0.4 eV, with which the phonons were calculated, can hide a weak charge-density wave. For the sums over the Fermi surface, the phonons and their coupling were interpolated onto a much denser mesh.", "The resistivity that is given without an axis is the inverse of the conductivity's mean over directions, the mean free path is a mean too, and the plasma energy a root mean square.", "Spin fluctuations are left out, and if they are strong here they would add to the resistivity.", "In our tests on 20 superconductors, λ in r²SCAN was typically 1.5 times the value inferred from experiment."], "caution": "Some of these results are doubtful; see the notes after them.", "structure": {"cell": {"a": 7.245, "c": 3.906}, "sites": [["La", "3f", 0.4189, 0, 0], ["Ni", "1a", 0, 0, 0], ["Ni", "2d", "1/3", "2/3", 0.5], ["Zn", "3g", 0.7771, 0, 0.5]], "relaxed_in": "r²SCAN", "starting_structure": "a calculated one from the Materials Project"}, "values": {"resistivity_300K_microohm_cm": 74, "resistivity_by_axis_300K_microohm_cm": {"a": 92, "c": 53}, "resistivity_rise_300K_percent_per_K": 0.34, "resistivity_77K_microohm_cm": 16, "resistivity_of_8nm_wire_along_best_of_three_axes_300K_microohm_cm": 59, "current_weighted_mean_free_path_300K_nm": 2.4, "drude_lifetime_300K_fs": 5.0, "electronic_thermal_conductivity_by_wiedemann_franz_300K_W_per_m_K": 9.9, "plasma_energy_eV": 3.6, "plasma_energy_by_axis_eV": {"a": 3.2, "c": 4.4}, "root_mean_square_fermi_speed_1e6_m_per_s": 0.36, "states_of_both_spins_at_fermi_level_per_eV_per_atom": 0.78, "electron_phonon_coupling_lambda": 0.92, "transport_electron_phonon_coupling": 0.91, "phonon_energy_below_which_half_of_the_transport_coupling_lies_meV": 9.3, "phonon_energy_below_which_half_of_the_resistivity_at_77K_lies_meV": 8.7}, "ground_state": {"method": "r²SCAN", "program": "dft", "energy_above_hull_meV_per_atom": 7, "magnetic_order": "none"}, "notes_on_the_results": {"notes": ["The density of states is averaged over much less than 0.1 eV, and a mean over that range differs from it.", "In μΩ cm, the resistivity is 1207 times the transport coupling, λ_tr, over the square of the plasma energy in eV, times 0.99 for how fully 300 K excites the phonons, and times 0.90 for the rest: the current favours the states that scatter least, and the bands change within kT of the Fermi level. The rise with temperature and the value at 77 K are by Ziman's formula, which at 77 K lay 10 to 80% above the full Boltzmann equation in our tests.", "The mean free path is so short that a real crystal's resistivity would begin to saturate, below the value given. The wire is a square one along c, the best of three directions at right angles, whose walls scatter every electron diffusely. Wires in other directions may differ: in our two tests on cubic metals, they gave up to 7% more in NiAl, and about twice as much in ReO₃.", "The mean free path isn't scaled to the converged plasma energy, and its convergence with the mesh for the Fermi surface wasn't checked. With an eighth of the points on the mesh for the Fermi surface, the resistivity comes out within 1%, and the wire's differs by under 1%. The density of states on the mesh for the Fermi surface is 4% above the converged one, so λ is probably about as much too high. The figure that is given for the states at the Fermi level is the converged one, and not the mesh's. The phonons' own mesh wasn't refined. At q = (0, 0, 0.5) and q = (0.5, 0, 0.5) in the reciprocal axes of the cell that is given, where a distortion would double the primitive cell, the phonons are merely interpolated, so an instability there could be missed."]}, "run_times": {"this_property": ["r²SCAN single point, 2 runs (9 atoms): 19 s (96 k-points) and 37 s (637 k-points) on 4 vCPUs (Intel Xeon).", "r²SCAN relaxation (9 atoms, 250 k-points, 2 steps): 23 s on 4 vCPUs (Intel Xeon).", "r²SCAN DFPT electron–phonon coupling with its ground state, Boltzmann resistivity and Eliashberg equations (9 atoms, 324 k-points, 12-point q-mesh, 6,144-point fine k- and q-mesh): 16 min on 60 vCPUs (Intel Xeon).", "Together these used 16 vCPU-hours."]}}